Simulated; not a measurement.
{"formula": "MnAs4S7", "space_group": "C2/m", "property": "refractive index and optical absorption", "method": {"name": "r²SCAN+rVV10 by independent particles, moved to HSE06's gap, without excitons, local fields, phonons or spin–orbit coupling", "program": "dft", "known_error": "We have no test on magnets, and in our tests on 54 other crystals with direct gaps over 1.2 eV, it missed the refractive index measured below the gap by 3% on average."}, "notes": ["In a magnet one shift for all transitions is crude, and those within an ion's own shell, which colour many such crystals, are missing. Local fields would lower the index and the absorption most for light polarised perpendicular to its layers. In our tests on four layered semiconductors, that index less the one within the layers was 0.2 to 0.6 too high, so a large birefringence may be half the real one, and a small one many times too small or of the wrong sign.", "The onsets share the error of HSE06's gap. In our tests on eight chalcogenides of divalent manganese, HSE06 missed the measured gap by 0.3 eV on average, and was about 1 eV too narrow in the one oxide.", "The remaining notes are on the crystal's structure and ground state.", "Without a U, the gap in r²SCAN+rVV10 of a compound with moments on an open d shell can be several times too narrow.", "r²SCAN+rVV10 can choose the wrong magnetic order, or give one to a crystal that really has none."], "values": {"refractive_index_at_long_wavelengths": 4.03, "electronic_permittivity": 16.3, "refractive_index_at_589_nm": 5.18, "refractive_index_at_589_nm_by_polarisation": {"perpendicular to the ab plane": 3.9, "along b": 5.08, "along a": 6.38}, "birefringence_at_long_wavelengths": 1.498, "birefringence_at_589_nm": 2.475, "abbe_number": null, "onset_of_direct_absorption_at_1_per_μm_eV": 1.13, "onset_above_band_gap_eV": 0.02, "onset_of_direct_absorption_at_10_per_μm_eV": 1.41, "direct_absorption_at_589_nm_per_μm": 47, "efficiency_of_an_ideal_solar_cell_0.5_μm_thick_by_direct_absorption_percent": 32.5}, "structure": {"cell": {"a": 12.317, "b": 3.622, "c": 11.679, "beta": 106.3}, "sites": [["Mn", "2a", 0, 0, 0], ["As", "4i", 0.1268, 0, 0.4483], ["As", "4i", 0.337, 0, 0.1481], ["S", "2d", 0, 0.5, 0.5], ["S", "4i", 0.0285, 0, 0.7968], ["S", "4i", 0.2638, 0, 0.6305], ["S", "4i", 0.348, 0, 0.9562]], "relaxed_in": "r²SCAN+rVV10", "starting_structure": "a guess, made by putting other elements into another crystal's structure, and relaxing or resizing it with learned potentials"}, "ground_state": {"method": "r²SCAN+rVV10", "program": "dft", "energy_above_hull_meV_per_atom": 66, "magnetic_order": "antiferromagnetic"}, "notes_on_the_results": {"notes": ["Every transition is moved up by 0.36 eV, which makes the least direct gap 1.11 eV, as in HSE06. That is also its band gap.", "The transition across r²SCAN+rVV10's least direct gap is allowed: its Kane energy 2|p|²/m is 4.46 eV, as a mean over polarisations.", "Some polarisation reaches 1 per μm at 1.11 eV, and at 1.42 eV all of them do, a spread of 0.31 eV. The first polarisation lies along b and the last nearly perpendicular to the ab plane, 90° apart.", "Up to 8 eV, the mean ε₂, smoothed by 0.1 eV, has peaks of 13 at 1.6 eV and 20 at 2.2 eV.", "Light of 589 nm lies above the direct gap, so the index there is the real part of a complex one, which we haven't tested and which can change fast with the wavelength. The mean index doesn't rise from 656 nm to 486, where it is 4.37 and 3.60, so it has no Abbe number.", "Sunlight (AM1.5G) offers 44.0 mA/cm² above the band gap of 1.11 eV, of which a film 500 nm thick on a mirror, with no reflection at its front, absorbs 43.3. With only the radiative loss of a perfect absorber with that gap, a film's efficiency would be 32.5%."]}, "run_times": {"this_property": ["HSE06 single point with band energies (24 atoms, 20 k-points, bands at 8 k-points, spin-polarised): 73 s on 16 vCPUs (AMD EPYC).", "PBEsol+U single point (24 atoms, 10 k-points, spin-polarised): 18 s on 4 vCPUs (AMD EPYC).", "HSE06 single point (24 atoms, 20 k-points, spin-polarised): 27 s on 16 vCPUs (AMD EPYC).", "r²SCAN+rVV10 single point with independent-particle optics (24 atoms, 96 k-points, 222 bands, k·p interpolation between the k-points, spin-polarised): 2.2 min on 16 vCPUs (AMD EPYC).", "r²SCAN+rVV10 single point with independent-particle optics (24 atoms, 96 k-points, 1 k-point for the optics, 44 empty bands, spin-polarised): 69 s on 16 vCPUs (AMD EPYC).", "Together these used 81 vCPU-minutes."]}}